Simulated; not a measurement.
{"material": "amorphous Si₆₁Sr₃₉ oxynitride with 14% N", "family": "silicate glasses and oxynitrides", "design": {"base": "Si", "second": "Sr", "second_percent": 39, "third": null, "third_percent": 0, "fourth": null, "fourth_percent": 0, "nitrogen": 14}, "nominal_atomic_percent": {"N": 8.41, "O": 51.66, "Si": 24.35, "Sr": 15.57}, "method": "One cell of this glass, which learned potentials quenched from the melt and DFT then relaxed. One cell's values scatter about the glass's. Springs kept the hot anions from pairing. So fast a quench leaves more disorder than a real glass has, and the composition may really crystallise or unmix. VASP then calculated the cells in r²SCAN+rVV10 at one k-point, without spin. A cell counts as relaxed if no force is over 0.15 eV/Å. A learned potential proposes how the ions follow a strain or a field, and directions in which it slides are pinned. That can leave one cell's modulus a fifth too high. The moduli are Voigt's averages, an upper bound. Neighbours are counted within 1.32 times the cation's usual distance to its three nearest anions, and their means are over the cations. The mean bond length averages each kind of bond's median. The formation energy is from the elements' crystals and molecules, whose runs had their own cutoff and k-meshes, with no correction. The electrons' responses are plain r²SCAN's. The spectrum is of independent electrons on a finer mesh, with the empty bands raised by HSE06's shift. Tauc's line is fitted where α is 30,000 to 200,000 per cm, and no gap is given where it ends well below the cells' lowest transitions. The index is at 633 nm, from ε∞ in a finite field, with that spectrum's dispersion.", "check_against_measurements": {"summary": "Against measurements on dense films and bulk glasses of oxides and oxynitrides, this method's mean error, and its root-mean-square error in a change, were: density 1% low and 5% (45 cases); Young's modulus 18% low and 21% (29 cases); index 1% high and 3% (34 cases); dielectric constant κ 3% low and 37% (76 cases); Tauc gap 13% low and 23% (31 cases, and 1 with no value). Over amorphous materials of all sorts, they were 1% high and 2% for 50 bond lengths, and 1% high and 13% for 53 coordination numbers. No formation energy or thermal conductivity was compared.", "properties": {"density": {"bar": "met", "least_change_taken_as_resolved": "12%"}, "Young's modulus": {"bar": "missed, with an error in a change of 21% (23% among films), against a bar of 11% and 64% for predicting no change", "least_change_taken_as_resolved": "26%"}, "refractive index": {"bar": "missed, with an error in a change of 4.1% among films, against a bar of 3.5% and 19% for predicting no change", "least_change_taken_as_resolved": "7%"}, "dielectric constant κ": {"bar": "missed, with an error in a change of 37% (45% among films), against a bar of 15% and 90% for predicting no change", "least_change_taken_as_resolved": "57%"}, "Tauc gap": {"bar": "missed, with an error in a change of 23%, against a bar of 9% and 39% for predicting no change", "least_change_taken_as_resolved": "26%"}, "mean bond length": {"bar": "missed, with an error in a change of 2.7% among films, against a bar of 2% and 22% for predicting no change", "least_change_taken_as_resolved": "4%"}, "mean coordination number": {"bar": "missed, with an error in a change of 13% (15% among films), against a bar of 10% and 69% for predicting no change", "least_change_taken_as_resolved": "17%"}}}, "atoms_in_the_cell": {"N": 8, "O": 51, "Si": 24, "Sr": 15}, "density_g_per_cm3": 3.579, "youngs_modulus_gpa": 81.655, "mean_coordination": 5.308, "mean_bond_length_angstrom": 2.169, "formation_energy_ev_per_atom": -2.898, "bulk_modulus_gpa": 52.221, "shear_modulus_gpa": 32.941, "failures": [], "structure_from_the_learned_potential": {"cubic_cell_side_angstrom": 11.082, "positions_angstrom": {"N": [[8.848, 8.888, 2.199], [4.84, 1.695, 1.932], [4.438, 11.075, 8.748], [7.23, 10.969, 8.775], [6.561, 5.443, 2.966], [2.97, 2.037, 8.54], [10.71, 11.006, 2.861], [0.365, 8.358, 7.644]], "O": [[10.025, 10.766, 7.546], [8.401, 1.125, 5.773], [5.92, 5.158, 5.687], [1.073, 3.66, 5.341], [9.819, 2.7, 4.119], [8.92, 8.724, 6.455], [7.184, 9.079, 10.919], [0.512, 1.453, 0.792], [8.903, 10.728, 11.003], [1.902, 7.537, 5.083], [4.42, 9.99, 1.275], [3.16, 5.261, 7.047], [8.109, 3.762, 5.683], [4.264, 4.17, 0.726], [6.902, 8.12, 4.891], [0.246, 9.045, 1.007], [2.411, 0.227, 2.327], [3.93, 9.563, 4.624], [10.541, 2.241, 8.101], [9.429, 3.35, 10.68], [6.315, 5.714, 0.2], [3.914, 6.878, 0.448], [7.294, 4.686, 8.013], [9.116, 8.919, 9.08], [9.91, 6.011, 10.326], [3.021, 7.398, 8.317], [5.008, 3.35, 4.048], [8.678, 5.131, 1.412], [5.314, 2.268, 10.293], [1.728, 5.302, 9.314], [1.273, 0.282, 7.93], [4.051, 5.806, 4.01], [6.753, 3.349, 1.107], [0.033, 5.937, 4.097], [0.254, 4.642, 0.978], [7.308, 2.218, 3.585], [3.396, 0.676, 6.122], [3.262, 0.947, 11.049], [6.576, 7.7, 7.571], [8.304, 6.282, 6.137], [4.439, 5.433, 9.413], [11.041, 8.498, 3.638], [1.099, 2.137, 3.314], [1.854, 6.975, 2.462], [0.257, 1.148, 5.702], [5.341, 0.711, 4.352], [5.695, 10.39, 6.47], [2.01, 9.107, 9.811], [2.812, 9.67, 7.302], [7.278, 11.045, 1.951], [5.954, 1.814, 7.383]], "Si": [[7.063, 4.934, 1.495], [10.484, 9.405, 2.322], [3.777, 0.35, 1.424], [4.556, 10.806, 5.382], [8.38, 2.398, 4.874], [0.981, 7.205, 3.794], [9.974, 9.133, 7.653], [5.669, 1.976, 3.423], [3.052, 5.747, 8.56], [5.251, 2.827, 0.729], [7.552, 7.791, 6.315], [9.887, 4.764, 0.252], [5.421, 4.995, 4.08], [4.666, 5.583, 11.021], [5.923, 0.271, 7.835], [0.275, 2.46, 4.699], [7.366, 4.96, 6.465], [1.91, 8.674, 8.261], [0.874, 0.866, 2.253], [4.043, 1.417, 9.653], [2.948, 0.369, 7.751], [7.983, 9.865, 1.161], [11.003, 0.963, 7.302], [8.034, 9.992, 9.759]], "Sr": [[8.096, 2.397, 8.504], [7.824, 10.351, 4.334], [7.814, 6.611, 9.436], [0.953, 3.063, 9.948], [4.535, 8.97, 10.16], [8.792, 6.703, 3.526], [0.294, 10.624, 10.373], [1.061, 6.989, 0.075], [4.093, 7.961, 2.677], [1.915, 4.517, 2.899], [9.016, 1.797, 1.538], [4.111, 3.146, 6.571], [4.303, 7.431, 6.086], [0.675, 5.752, 6.503], [1.432, 9.98, 5.103]]}}, "structure_relaxed_by_dft": {"cubic_cell_side_angstrom": 11.061, "positions_angstrom": {"N": [[8.812, 8.87, 2.192], [4.838, 1.688, 1.921], [4.438, 11.057, 8.716], [7.224, 10.972, 8.749], [6.597, 5.413, 2.998], [2.949, 2.021, 8.512], [10.697, 10.974, 2.877], [0.36, 8.343, 7.626]], "O": [[9.995, 10.754, 7.568], [8.41, 1.128, 5.776], [5.894, 5.147, 5.695], [1.113, 3.64, 5.343], [9.817, 2.711, 4.116], [8.888, 8.731, 6.439], [7.154, 9.075, 10.897], [0.521, 1.439, 0.794], [8.891, 10.713, 10.976], [1.886, 7.517, 5.081], [4.437, 9.958, 1.265], [3.159, 5.253, 7.021], [8.098, 3.767, 5.681], [4.245, 4.16, 0.719], [6.865, 8.115, 4.89], [0.231, 9.026, 1.006], [2.418, 0.199, 2.33], [3.905, 9.537, 4.602], [10.523, 2.256, 8.078], [9.41, 3.339, 10.654], [6.296, 5.713, 0.225], [3.883, 6.867, 0.437], [7.29, 4.684, 8.026], [9.085, 8.891, 9.064], [9.908, 5.997, 10.278], [3.017, 7.384, 8.296], [5.007, 3.337, 4.042], [8.673, 5.136, 1.393], [5.305, 2.26, 10.26], [1.741, 5.287, 9.301], [1.266, 0.27, 7.9], [4.047, 5.796, 3.983], [6.744, 3.345, 1.109], [0.014, 5.901, 4.109], [0.263, 4.625, 0.971], [7.31, 2.215, 3.583], [3.384, 0.67, 6.09], [3.262, 0.932, 11.028], [6.546, 7.706, 7.584], [8.269, 6.285, 6.144], [4.454, 5.43, 9.388], [10.989, 8.466, 3.644], [1.116, 2.123, 3.308], [1.814, 6.951, 2.458], [0.253, 1.138, 5.688], [5.349, 0.687, 4.324], [5.687, 10.364, 6.446], [2.013, 9.093, 9.794], [2.814, 9.649, 7.285], [7.285, 0.003, 1.946], [5.939, 1.82, 7.336]], "Si": [[7.059, 4.926, 1.507], [10.446, 9.381, 2.326], [3.785, 0.34, 1.424], [4.546, 10.78, 5.356], [8.378, 2.404, 4.872], [0.953, 7.176, 3.8], [9.948, 9.119, 7.642], [5.672, 1.967, 3.408], [3.062, 5.735, 8.537], [5.242, 2.818, 0.717], [7.517, 7.795, 6.318], [9.875, 4.757, 0.24], [5.419, 4.982, 4.078], [4.654, 5.576, 11.001], [5.915, 0.278, 7.805], [0.294, 2.453, 4.69], [7.343, 4.954, 6.471], [1.904, 8.656, 8.243], [0.882, 0.847, 2.255], [4.026, 1.409, 9.624], [2.944, 0.361, 7.728], [7.963, 9.86, 1.155], [10.977, 0.964, 7.289], [8.013, 9.982, 9.733]], "Sr": [[8.08, 2.405, 8.505], [7.807, 10.345, 4.339], [7.788, 6.609, 9.445], [0.952, 3.068, 9.933], [4.533, 8.954, 10.122], [8.778, 6.697, 3.55], [0.299, 10.604, 10.346], [1.064, 6.98, 0.067], [4.032, 7.948, 2.66], [1.923, 4.506, 2.877], [9.02, 1.815, 1.533], [4.072, 3.136, 6.529], [4.287, 7.422, 6.067], [0.676, 5.718, 6.515], [1.422, 9.956, 5.094]]}}, "run_times": ["melt and quench on the learned potential PET-MAD-S 1.6 (with VASP's single points, to correct its pressure), 6 runs (95 to 98 atoms): 4,272 to 8,316 s each on 4 vCPUs (AMD EPYC, Intel Xeon).", "r²SCAN+rVV10 relaxation in VASP, 6 runs (95 to 98 atoms): 289 to 593 s each on 16 vCPUs (AMD EPYC, Intel Xeon).", "r²SCAN response to a field in VASP, 4 runs (95 to 98 atoms): 743 to 1,677 s each on 16 vCPUs (AMD EPYC, Intel Xeon).", "r²SCAN+rVV10 force constants in VASP, 4 runs (95 to 98 atoms): 478 to 762 s each on 16 vCPUs (AMD EPYC, Intel Xeon).", "r²SCAN+rVV10 elastic constants in VASP, 6 runs (95 to 98 atoms): 659 to 1,120 s each on 16 vCPUs (AMD EPYC, Intel Xeon).", "HSE06 levels in VASP, 4 runs (95 to 98 atoms): 175 to 214 s each on 16 vCPUs (AMD EPYC, Intel Xeon).", "r²SCAN optical spectrum in VASP, 4 runs (95 to 98 atoms): 380 to 832 s each on 16 vCPUs (AMD EPYC, Intel Xeon)."]}